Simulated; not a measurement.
{"property": "migration barrier, by several methods", "host": "GeO2", "host_structure": "α-quartz", "defect": "interstitial Al", "charge": 1, "unpaired_electrons": 0, "definition": "The highest point of the lowest path that was found on which the guest can travel without end in at least one direction, counted from the defect's lowest form (a form is a relaxed local minimum), at a fixed charge and spin. As for diffusion in equilibrium, the path needn't pass through that form, though a guest that starts there has to get out of it first. The guest may take a host atom's site while that atom stays beside it (within 3.3 Å for the lowest form, unless the path has a lower one, and about 4.7 Å on the way, or 0.3 Å more in the larger cell). It leaves out the energy to form the defect, and any trapping at others. That path is r²SCAN's, for travel in all three dimensions. A rough first look in r²SCAN tried the charges +3 and +1. This one was taken as the lowest of those over part of the gap. It needn't be the stable one at a given Fermi level.", "in_every_method": "The structures are r²SCAN's, in fixed supercells on the host's r²SCAN lattice, and the other methods' values are at those. A method shares the doubts of those that it builds on. There is no zero-point, thermal or spin–orbit term, and the two functionals have no added dispersion term. The values are for supercells with no spin polarisation, and a state with opposite moments on two parts of the defect can be lower. A charged cell has a uniform background, and no correction, which would nearly cancel in a barrier.", "check_against_measurements": "The only measured barriers of interstitials in oxides were of H, Li and He in TiO₂, SnO₂ and In₂O₃. The methods agreed far better with each other than with those. The search can miss a lower form or path, which no later method would mend, and a measured barrier can include trapping or be along a harder direction.", "methods": [{"method": "r²SCAN", "program": "dft", "how": "Plane-wave PAW DFT, on the host's r²SCAN lattice, with the supercell fixed and all atoms free. Forms were relaxed from many starts and joined by climbing-image elastic bands, in r²SCAN at 420 eV, in 72 sites with one mean-value k-point. The search then went on from its low forms and hops in 243 sites with the Γ point. In all it took 233 relaxations and 218 bands in r²SCAN. r²SCAN's barrier is from single points on the deciding structures, at 520 eV with one mean-value k-point. Those runs were made earlier, and aren't among the times below.", "known_error": "It missed 5 measured barriers in oxides by 0.42 eV on average (at worst 1.16 too low).", "barrier_eV": 2.6}, {"method": "HSE06", "program": "dft", "how": "r²SCAN's value, plus the change from r²SCAN to HSE06 in self-consistent single points, in 72 sites at 520 eV with one mean-value k-point.", "known_error": "It missed 5 measured barriers in oxides by 0.44 eV on average (at worst 1.17 too low).", "barrier_eV": 2.71}, {"method": "RPA+ on r²SCAN's orbitals", "program": "dft", "how": "r²SCAN's value, plus the change from r²SCAN to exact exchange with random-phase correlation and a local short-range correction, evaluated once on r²SCAN's orbitals. That is for the whole cell of 72 sites at 500 eV, without the cores' correlation, at the one k-point (½, ½, 0).", "known_error": "It missed 5 measured barriers in oxides by 0.47 eV on average (at worst 1.16 too low). Another k-point moved its change by up to 0.24 eV in a test with a small gap, and by 0.03 or less in four others.", "barrier_eV": 2.83, "each_run_with_its_scf": ["13.5 minutes on 32 vCPUs, with 20 GiB", "15.3 minutes on 32 vCPUs, with 20 GiB"]}, {"method": "RPA+ on HSE06's orbitals", "program": "dft", "how": "HSE06's value, plus the change from HSE06 to exact exchange with random-phase correlation and a local short-range correction, evaluated once on HSE06's orbitals. That is for the whole cell of 72 sites at 500 eV, without the cores' correlation, at the one k-point (½, ½, 0).", "known_error": "It missed 5 measured barriers in oxides by 0.47 eV on average (at worst 1.16 too low). Other k-points moved its change by up to 0.05 eV in five hops in Si and Ge.", "barrier_eV": 2.85, "each_run_with_its_scf": ["15.4 minutes on 32 vCPUs, with 24 GiB", "18.5 minutes on 32 vCPUs, with 24 GiB"]}, {"method": "CCSD(T) embedded in RPA+", "program": "dft", "how": "The value in RPA+ on HSE06's orbitals, plus the change when coupled cluster with singles, doubles and perturbative triples replaces it for a region around the defect, in the same cell and at the same k-point. It keeps about 8 to 11 virtual natural orbitals for each occupied one, with an MP2 correction for more. The rest of the crystal stays in RPA+.", "known_error": "It missed 5 measured barriers in oxides by 0.46 eV on average (at worst 1.13 too low). A larger region or more virtual orbitals moved it by up to 0.03 eV in five simple closed-shell hops.", "why_null": "It wasn't run, since a region of whole shells, with all the nearest neighbours of the atoms that change, would have over about 48 occupied orbitals, the limit that was set for these machines' memory.", "barrier_eV": null}], "structures": {"about": "r²SCAN's places in the smaller cell, in Å, of the atoms near the change, at the minimum and then at the saddle, where like atoms are paired by nearness. The saddle needn't lie beside the minimum, so the arrows needn't show a single hop, and an atom's periodic image may be nearer to the guest than the place that is shown.", "unit_cell_ang": [[4.986, 0.0, 0.0], [-2.493, 4.318, 0.0], [0.0, 0.0, 5.677]], "supercell_ang": [[9.973, 0.0, 0.0], [-4.986, 8.637, 0.0], [0.0, 0.0, 11.354]], "atoms": ["Al 0.00 0.00 0.00 → 0.23 0.88 -1.64", "O 1.74 3.49 -1.69 → 2.29 4.13 -1.03", "Ge 2.46 1.45 0.31 → 1.05 0.73 1.04", "O -0.49 -0.68 1.46 → -0.06 -0.46 1.59", "O 2.20 1.09 2.10 → 2.19 1.17 2.23", "O -0.77 2.38 -2.46 → -0.92 1.95 -2.38", "Ge 0.14 3.06 -1.14 → 0.56 3.58 -1.09", "Ge 2.69 2.66 -2.91 → 2.42 2.94 -2.51", "O 0.28 1.74 0.02 → 0.21 1.89 -0.03", "O 1.71 -0.28 -0.35 → 1.67 0.06 -0.56", "O -0.76 -1.03 -1.36 → -0.71 -0.79 -1.68", "O 2.02 1.08 -3.28 → 1.53 1.10 -2.99", "Ge 3.47 4.95 1.01 → 3.54 5.03 0.84", "O 2.45 3.64 1.53 → 2.43 3.86 1.54", "O 4.50 4.58 -0.37 → 4.80 4.63 -0.31", "O -0.41 4.51 -0.40 → -0.43 4.77 -0.32", "O 5.15 1.99 0.46 → 4.91 1.95 0.44", "O 4.31 2.42 -2.31 → 4.05 2.37 -2.20", "O 2.54 3.60 -4.37 → 2.36 3.59 -4.15", "O 2.33 6.12 0.36 → 2.70 6.50 0.41", "O -2.80 0.22 -0.29 → -2.97 0.38 -0.43", "Ge 2.65 2.55 2.94 → 2.71 2.74 2.84", "Ge 5.17 3.07 -0.93 → 5.09 3.03 -0.93", "Ge -2.51 -1.38 -0.92 → -2.39 -1.15 -1.00", "O 1.72 6.79 -2.40 → 1.73 6.79 -2.34", "Ge 0.09 -1.75 -2.85 → 0.12 -1.85 -2.95", "Ge 1.02 0.69 -4.68 → 0.98 0.64 -4.65", "O -0.04 -0.59 -4.12 → 0.02 -0.79 -4.32", "Ge -0.03 -1.64 2.82 → 0.08 -1.66 2.89", "Ge 2.59 -1.66 -0.96 → 2.57 -1.43 -0.97", "O 4.24 5.45 -3.27 → 4.29 5.31 -3.27", "O -0.68 2.26 3.44 → -0.67 2.40 3.29"]}, "run_times": ["r²SCAN single point, in the DFT code, 2 runs (73 atoms): 8 s each on 16 vCPUs (AMD EPYC).", "HSE06 single point, in the DFT code, 2 runs (73 atoms): 42 to 50 s each on 16 vCPUs (AMD EPYC).", "RPA+ single point on r²SCAN's orbitals, in the DFT code, 2 runs (73 atoms): 812 to 923 s each on 32 vCPUs (AMD EPYC).", "RPA+ single point on HSE06's orbitals, in the DFT code, 2 runs (73 atoms): 924 to 1,113 s each on 32 vCPUs (AMD EPYC)."]}